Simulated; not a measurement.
{"formula": "Ca2Au3Ga4Sn", "space_group": "P-4m2", "property": "plasma frequency and Fermi velocity", "method": {"name": "r²SCAN", "program": "The DFT code and BoltzTraP2 26.3.1", "known_error": "In our tests on 28 metals, its plasma frequencies missed the measured ones by 13% in the median and were mostly too high, most of all in the magnets Fe and FeSn, at 1.7 and 2.6 times the measured."}, "notes": ["BoltzTraP2 interpolated the bands from 616 irreducible k-points. The sums over the Fermi surface are at 300 K, without spin–orbit coupling. The plasma frequency is Drude's, unscreened. All electrons are taken to have one mean free path λ, which isn't calculated. Correlations that make electrons heavier are left out."], "values": {"plasma_frequency_eV": 5.36, "rms_fermi_velocity_1e5_m_per_s": 7.99, "resistivity_times_mean_free_path_1e-16_ohm_m2": 14.1, "lowest_plasma_frequency_eV": 4.37, "highest_plasma_frequency_eV": 5.79, "resistivity_times_mean_free_path_along_best_axis_1e-16_ohm_m2": 12.1, "resistivity_times_mean_free_path_along_worst_axis_1e-16_ohm_m2": 20.8}, "structure": {"cell": {"a": 4.301, "c": 11.286}, "sites": [["Ca", "2g", 0, 0.5, 0.2593], ["Au", "1a", 0, 0, 0], ["Au", "2g", 0, 0.5, 0.6307], ["Ga", "1c", 0.5, 0.5, 0.5], ["Ga", "1d", 0, 0, 0.5], ["Ga", "2g", 0, 0.5, 0.8508], ["Sn", "1b", 0.5, 0.5, 0]], "relaxed_in": "r²SCAN", "starting_structure": "a calculated one from the Alexandria database"}, "ground_state": {"method": "r²SCAN", "program": "dft", "energy_above_hull_meV_per_atom": 24, "magnetic_order": "none"}, "notes_on_the_results": {"notes": ["The plasma frequency is 5.79 eV in the ab plane and 4.37 along c, with a root mean square of 5.36. On their own k-mesh, these sums have 0.36 states per eV and atom at the Fermi level.", "The resistivity times λ is 12.1 × 10⁻¹⁶ Ω m² in the ab plane and 20.8 along c, with a harmonic mean of 14.1."]}, "run_times": {"this_property": ["r²SCAN single point with band energies (10 atoms, 256 k-points, bands at 50 k-points): 20 s on 4 vCPUs (AMD EPYC).", "r²SCAN single point with band energies, 6 runs (10 atoms, 256 k-points): from 11 s (bands at 252 k-points) to 39 s (bands at 320 k-points) on 16 vCPUs (AMD EPYC), summing to 2.7 min.", "BoltzTraP2, band interpolation and Boltzmann transport, 4 runs (10 atoms, 6 bands): from 5 s (50 irreducible k-points) to 8 s (616 irreducible k-points) on 4 vCPUs (AMD EPYC), summing to 25 s.", "Together these used 46 vCPU-minutes."]}}